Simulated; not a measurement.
{"formula": "C26H30I6N4S2", "space_group": "P-1", "property": "Bader charges", "method": {"name": "r²SCAN+rVV10, with Bader's analysis of the density", "program": "our DFT code", "known_error": "In our tests on over 100 crystals, our DFT code's and VASP's mean charges of an element differed by 0.01 e in the median, and by about 0.3 e at most, in perchlorates, where our DFT code's match a calculation with all the electrons."}, "notes": ["Sites are numbered by element in the order of the structure's list, and are given only where an element's atoms differ by 0.05 e or more.", "A Bader charge is not an oxidation state: in a salt it's usually smaller, and in an alloy it also counts how the atoms share the space.", "Our own script averages the atoms' charges, and gives any maximum of the density on a bond between two like atoms of a non-metal or metalloid to those atoms.", "The values leave out spin–orbit coupling.", "The remaining notes are on the crystal's structure and ground state.", "In a crystal of molecules, the gap in r²SCAN+rVV10 was typically 35 to 45% narrower than by G₀W₀ in our tests.", "With spin–orbit coupling a gap in r²SCAN+rVV10 is usually too narrow, so it needn't be nearer the real one than the gap without."], "caution": "The crystal's structure or ground state is in some doubt; see the notes after the results.", "structure": {"cell": {"a": 8.78, "b": 9.009, "c": 11.944, "alpha": 71.74, "beta": 86.3, "gamma": 68.12}, "sites": [["C", "2i", 0.0156, 0.3305, 0.4463], ["C", "2i", 0.0236, 0.1881, 0.5554], ["C", "2i", 0.042, 0.924, 0.76], ["C", "2i", 0.0765, 0.9164, 0.2516], ["C", "2i", 0.0845, 0.7857, 0.3543], ["C", "2i", 0.1405, 0.0281, 0.5687], ["C", "2i", 0.1503, 0.8951, 0.671], ["C", "2i", 0.177, 0.906, 0.1517], ["C", "2i", 0.2156, 0.3517, 0.8863], ["C", "2i", 0.2354, 0.0453, 0.9593], ["C", "2i", 0.258, 0.7242, 0.7032], ["C", "2i", 0.3252, 0.1669, 0.9373], ["C", "2i", 0.3232, 0.4559, 0.8612], ["H", "2i", 0.0458, 0.2873, 0.369], ["H", "2i", 0.1055, 0.5683, 0.57], ["H", "2i", 0.1065, 0.3832, 0.4548], ["H", "2i", 0.1233, 0.3909, 0.9481], ["H", "2i", 0.1766, 0.6612, 0.3644], ["H", "2i", 0.15, 0.3728, 0.8044], ["H", "2i", 0.1491, 0.0853, 0.8838], ["H", "2i", 0.2246, 0.0058, 0.4998], ["H", "2i", 0.2746, 0.7872, 0.1516], ["H", "2i", 0.3232, 0.9181, 0.9662], ["H", "2i", 0.3544, 0.6666, 0.6511], ["H", "2i", 0.3885, 0.1465, 0.02], ["H", "2i", 0.3848, 0.4401, 0.9433], ["H", "2i", 0.4163, 0.4165, 0.8004], ["H", "2i", 0.4194, 0.134, 0.8751], ["N", "2i", 0.1431, 0.0415, 0.0645], ["N", "2i", 0.231, 0.635, 0.8067], ["S", "2i", 0.0693, 0.7515, 0.8812], ["I", "2i", 0.2941, 0.4341, 0.1853], ["I", "2i", 0.4269, 0.0672, 0.3007], ["I", "2i", 0.4602, 0.2967, 0.5802]], "relaxed_in": "r²SCAN+rVV10", "starting_structure": "a measured one from the Crystallography Open Database"}, "values": {"mean_charges_e": {"C": 0.14, "H": 0.05, "N": -1.25, "S": 0.61, "I": -0.25}, "charges_of_unlike_sites_e": {"C1": -0.02, "C2": 0.03, "C3": -0.24, "C4": 0.03, "C5": -0.03, "C6": -0.01, "C7": 0.04, "C8": 0.71, "C9": 0.02, "C10": 0.37, "C11": 0.58, "C12": 0.02, "C13": 0.32, "H1": 0.03, "H2": 0.03, "H3": 0.05, "H4": 0.02, "H5": 0.09, "H6": 0.02, "H7": 0.04, "H8": 0.1, "H9": 0.09, "H10": 0.02, "H11": 0.16, "H12": 0.02, "H13": 0.07, "H14": 0.06, "H15": 0.02, "I1": -0.38, "I2": -0.01, "I3": -0.35}, "mean_basin_volumes_Å3": {"C": 9.4, "H": 6.5, "N": 12.4, "S": 22.7, "I": 47.9}}, "ground_state": {"method": "r²SCAN+rVV10", "program": "our DFT code", "energy_above_hull_meV_per_atom": 181, "magnetic_order": "none"}, "notes_on_the_results": {"notes": ["The remaining notes are on the crystal's structure and ground state.", "The ground state's band edges weren't searched for again with spin–orbit coupling, so its gap with that may be too wide."]}, "run_times": {"this_property": ["Our DFT code, r²SCAN+rVV10 single point with Bader charges (68 atoms, 60 k-points): 98 s on 16 vCPUs (Intel Xeon)."]}}